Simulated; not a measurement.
{"formula": "RbTl2ZnBr5", "space_group": "I4/mcm", "property": "band gap", "method": {"name": "HSE06, without phonons or spin–orbit coupling, but for the values that name the coupling", "program": "dft", "known_error": "In our tests on ten halides of Tl or Pb, HSE06 without spin–orbit coupling missed the measured gap by 0.3 eV on average, either way."}, "notes": ["The change that spin–orbit coupling makes to the gap is from HSE06 made self-consistent with it.", "In our tests on five halides of Tl or Pb, HSE06's gap with the coupling was 0.4 to 1.0 eV narrower than the measured one.", "Coordinates of k are in the reciprocal axes of the conventional cell."], "structure": {"cell": {"a": 8.674, "c": 15.08}, "sites": [["Rb", "4a", 0, 0, 0.25], ["Tl", "8h", 0.1533, 0.6533, 0], ["Zn", "4b", 0, 0.5, 0.25], ["Br", "4c", 0, 0, 0], ["Br", "16l", 0.1543, 0.6543, 0.3482]], "relaxed_in": "r²SCAN+rVV10", "starting_structure": "a calculated one from the Alexandria database"}, "values": {"band_gap_eV": 3.81, "gap_type": "direct", "valence_top_at": "zone-boundary point k = (0, 0, 1)", "conduction_bottom_at": "zone-boundary point k = (0, 0, 1)", "least_direct_gap_eV": 3.81, "band_gap_with_spin_orbit_eV": 3.49, "least_direct_gap_with_spin_orbit_eV": 3.49}, "ground_state": {"method": "r²SCAN+rVV10", "program": "dft", "energy_above_hull_meV_per_atom": 0, "band_gap_eV": 3.35, "band_gap_with_spin_orbit_eV": 3.02, "magnetic_order": "none"}, "run_times": {"this_property": ["HSE06 single point with band energies (18 atoms, 16 k-points, bands at 2 k-points): 37 s on 16 vCPUs (Intel Xeon).", "HSE06 single point (18 atoms, 2×2×2 k-mesh): 10 s on 16 vCPUs (Intel Xeon).", "HSE06+SOC single point (18 atoms, 2×2×2 k-mesh): 37 s on 16 vCPUs (Intel Xeon).", "Together these used 22 vCPU-minutes."]}}